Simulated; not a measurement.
{"formula": "EuCoGeN", "space_group": "P4/nmm", "property": "band gap", "method": {"name": "HSE06, without phonons or spin–orbit coupling", "program": "dft", "known_error": "In our tests HSE06 left no gap in two magnets that are measured to have one of about 1 eV or more."}, "notes": ["The calculation keeps the crystal's symmetry, so it could miss a gap that needs orbitals or charges to order, or atoms to pair.", "The remaining notes are on the crystal's structure and ground state.", "r²SCAN puts Eu's filled 4f levels too high, which narrows the gap of a compound of divalent Eu or closes it, and its volume can be 5% too small. It also binds trivalent Eu too weakly, by about 0.6 eV for each Eu atom beyond its usual error, in our test against measurement.", "r²SCAN can choose the wrong magnetic order in a metal."], "caution": "Some of these results are doubtful; see the notes after them.", "values": {"band_gap_eV": 0.0}, "structure": {"origin_choice": 2, "cell": {"a": 3.749, "c": 8.619}, "sites": [["Eu", "2c", 0.25, 0.25, 0.3532], ["Co", "2a", 0.75, 0.25, 0], ["Ge", "2c", 0.25, 0.25, 0.8469], ["N", "2c", 0.25, 0.25, 0.6299]], "relaxed_in": "r²SCAN", "starting_structure": "a guess, made by putting other elements into another crystal's structure, and relaxing or resizing it with learned potentials"}, "ground_state": {"method": "r²SCAN", "program": "dft", "energy_above_hull_meV_per_atom": 0, "band_gap_eV": 0.0, "magnetic_order": "antiferromagnetic", "kind_of_order_is_decided_in_this_method": false}, "notes_on_the_results": {"notes": ["HSE06's state is the lower of two that were found with the d or f orbitals filled differently, by 9 meV per atom.", "The moments change markedly in HSE06: one on Co is 1.45 μB, against 0.03 μB in r²SCAN.", "The remaining notes are on the crystal's structure and ground state.", "Its Eu has a moment of about 6 μB, which marks it as trivalent, or nearly so. The real trivalent ion has no moment in its ground state, since its orbital moment, which is left out here, cancels its spin. r²SCAN also puts its one empty majority-spin 4f level at or just above the Fermi level, which closes any real gap or makes it far too narrow.", "The magnetic order is undecided, since the lowest states are too close to rank with confidence."]}, "run_times": {"this_property": ["HSE06 single point with band energies (16 atoms, 96 k-points, bands at 5 k-points, spin-polarised): 3.8 min on 16 vCPUs (Intel Xeon).", "PBEsol+U single point, 4 runs (16 atoms, 18 k-points, spin-polarised): 19 s to 2.8 min each on 4 vCPUs (AMD EPYC), summing to 6.1 min.", "PBEsol+U search for the lowest filling of the orbitals (16 atoms, 18 k-points, spin-polarised, light settings): 4.4 min on 4 vCPUs (AMD EPYC).", "PBEsol+U single point (16 atoms, 18 k-points, spin-polarised): 15 s on 4 vCPUs (AMD EPYC).", "HSE06 single point with band energies (16 atoms, 96 k-points, bands at 5 k-points, spin-polarised): 66 min on 32 vCPUs (AMD EPYC).", "Together these used 37 vCPU-hours."]}}